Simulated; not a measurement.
{"formula": "LiBaAgS2", "space_group": "Cmme", "property": "refractive index and optical absorption", "method": {"name": "r²SCAN by independent particles, moved to HSE06's gap, without excitons, local fields, phonons or spin–orbit coupling", "program": "dft", "known_error": "In our tests on 54 crystals with direct gaps over 1.2 eV, it missed the refractive index measured below the gap by 3% on average, while Abbe numbers were about a quarter too high, and absorption near the edge was often only half the measured."}, "notes": ["The onsets share the error of HSE06's gap. In our tests on 80 compounds of Cu or Ag, HSE06 missed the measured gap by 0.35 eV on average, and was usually too narrow.", "Coordinates of k are in the reciprocal axes of the conventional cell.", "The remaining notes are on the crystal's structure and ground state.", "r²SCAN puts Cu's and Ag's filled d levels too high, so such a compound's gap is typically 0.6 to 1.1 eV too narrow, and can close."], "structure": {"cell": {"a": 5.763, "b": 13.686, "c": 5.744}, "sites": [["Li", "4a", 0.25, 0, 0], ["Ag", "4d", 0, 0, 0.5], ["Ba", "4g", 0, 0.25, 0.2566], ["S", "8m", 0, 0.1238, 0.7854]], "relaxed_in": "r²SCAN", "starting_structure": "a calculated one from the Alexandria database"}, "values": {"refractive_index_at_long_wavelengths": 2.35, "electronic_permittivity": 5.54, "refractive_index_at_589_nm": 2.52, "refractive_index_at_589_nm_by_polarisation": {"along a": 2.54, "along b": 2.53, "along c": 2.48}, "birefringence_at_long_wavelengths": 0.034, "birefringence_at_589_nm": 0.054, "abbe_number": null, "onset_of_direct_absorption_at_1_per_μm_eV": 2.46, "onset_above_band_gap_eV": 0.23, "onset_of_direct_absorption_at_10_per_μm_eV": 3.59, "direct_absorption_at_589_nm_per_μm": 0, "efficiency_of_an_ideal_solar_cell_0.5_μm_thick_by_direct_absorption_percent": 11.3}, "ground_state": {"method": "r²SCAN", "program": "dft", "energy_above_hull_meV_per_atom": 60, "magnetic_order": "none"}, "notes_on_the_results": {"notes": ["Every transition is moved up by 0.58 eV, which makes the least direct gap 2.42 eV, as in HSE06. The band gap in HSE06 is 2.22 eV, and without phonons nothing is absorbed between the two.", "The transition across r²SCAN's least direct gap, at the zone-boundary point k = (0, 1, 0), is allowed: its Kane energy 2|p|²/m is 1.49 eV, as a mean over polarisations (4.5 along a, 0.00 along b and 0.00 along c).", "Some polarisation reaches 1 per μm at 2.42 eV, and at 2.84 eV all of them do, a spread of 0.42 eV. By axis, it is first reached at 2.42 eV along a, 2.83 eV along b and 2.84 eV along c.", "Up to 9 eV, the mean ε₂, smoothed by 0.1 eV, has peaks of 8.1 at 5.2 eV and 8.2 at 6.5 eV.", "The mean index rises by 0.1727 from 656 to 486 nm, for an Abbe number of 8.8, which doesn't count, since the crystal absorbs at or near those wavelengths.", "Sunlight (AM1.5G) offers 10.2 mA/cm² above the band gap of 2.22 eV, of which a film 500 nm thick on a mirror, with no reflection at its front, absorbs 6.4 by direct transitions. With only the radiative loss of a perfect absorber with that gap, a film's efficiency would be 11.3%."]}, "run_times": {"this_property": ["HSE06 single point with band energies (10 atoms, 36 k-points, bands at 3 k-points): 17 s on 16 vCPUs (Intel Xeon).", "r²SCAN single point with independent-particle optics (10 atoms, 72 k-points, 36-point k-mesh for the optics, 97 bands, k·p interpolation between the k-points): 48 s on 4 vCPUs (Intel Xeon).", "r²SCAN single point with independent-particle optics (10 atoms, 72 k-points, 1 k-point for the optics, 28 empty bands): 16 s on 4 vCPUs (Intel Xeon).", "Together these used 8.8 vCPU-minutes."]}}